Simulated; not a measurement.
{"material": "amorphous Sn₀.₆Hf₀.₄O₂ on 4H-SiC", "family": "amorphous insulators on GaN and silicon carbide", "design": {"channel": "4H-SiC", "host": "Sn", "guest": "Hf", "share": 0.4, "nitrogen": 0}, "what": "one cell of amorphous Sn₀.₆Hf₀.₄O₂", "formula": "Hf14Sn21O70", "method": "Quenched from the melt with the learned potential PET-MAD, which also gave the vibrations, and relaxed with its cell in r²SCAN (our DFT code). The gap with vibrations is from one snapshot, so its difference from the gap at rest is noisy. A gap is at Γ. It passes over one filled level for every 20 anions, and up to as many empty ones that are spread over fewer than ten atoms. The optical permittivity is from r²SCAN in VASP.", "check_against_measurements": {"summary": "Barriers for holes were compared with 18 photoemission values from three groups, mostly of simple oxides on GaN. A change of insulator within one group's values was 0.63 eV off, against 1.03 eV for predicting no change, but among the metal oxides alone it was hardly better than predicting no change. Barriers for electrons failed the same check (1.6 eV off, no better than no change), and oxynitrides, the interface's own dipole and the other properties are unchecked.", "properties": {"barrier for holes": {"bar": "missed, with an error in a change of 0.63 eV, where 0.5 was allowed and predicting no change gives 1.03", "least_change_taken_as_resolved": "0.65 eV"}}, "failed": {"barrier for electrons": "an error in a change of 1.63 eV, against a bar of 0.50 and 1.60 for predicting no change"}}, "known_limit": "Against 12 measured cases on GaN and SiC, ten of this method's conduction edges were within about 0.8 eV, as often high as low. MgO's was about 3 eV too low, and that of an oxide of Al and Ti 1.5 eV too high. So a change in the barrier for electrons between insulators was no better than predicting none.", "caveats": ["By our own rule, a cell is partly crystallised if its cations' strongest Bragg peak is over half a perfect crystal's. Glassy ones have 0.15 to 0.4 of it, and some lie between.", "The hybrid's gaps of these glasses can miss those of real films by about 2 eV either way. Silica's is 9.9 eV against a measured 8.9 (Afanas'ev and Stesmans, 2000), and MgO's barriers on GaN are 2.3 eV for holes and 0.1 for electrons, against a measured 1.2 and 2.8 (Supardan and colleagues, 2019)."], "quench_ps": 14.1, "partly_crystallised": false, "density_g_cm3": 6.947, "optical_permittivity_zz": 3.846, "gap_ev": {"r2scan": 2.602, "hse06": 3.646, "dielectric_dependent_pbe0": 4.485, "dielectric_dependent_pbe0_with_vibrations": 4.225}, "cations": {"Hf": {"anions_around": 6.286, "median_bond_angstrom": 2.101}, "Sn": {"anions_around": 5.571, "median_bond_angstrom": 2.063}}, "largest_force_left_ev_angstrom": 0.041, "structure_from_learned_potential": {"lattice_angstrom": [[11.36, 0.0, 0.0], [0.0, 11.36, 0.0], [0.0, 0.0, 11.36]], "sites_fractional": [["O", 0.0432, 0.8814, 0.7684], ["O", 0.1633, 0.0557, 0.021], ["O", 0.8638, 0.8485, 0.1965], ["O", 0.5979, 0.7135, 0.2662], ["O", 0.1796, 0.3106, 0.7539], ["O", 0.4114, 0.8455, 0.6508], ["Hf", 0.2057, 0.1918, 0.8903], ["Sn", 0.5512, 0.2747, 0.8762], ["Sn", 0.6728, 0.6054, 0.3963], ["Hf", 0.7723, 0.3026, 0.5079], ["Hf", 0.8839, 0.4277, 0.2371], ["Hf", 0.5307, 0.5965, 0.1337], ["Sn", 0.8534, 0.1229, 0.2795], ["O", 0.4607, 0.9007, 0.8875], ["O", 0.894, 0.0801, 0.1113], ["O", 0.4992, 0.6839, 0.7826], ["Sn", 0.439, 0.0001, 0.7464], ["O", 0.4433, 0.8974, 0.3968], ["O", 0.1744, 0.2945, 0.0323], ["Sn", 0.5164, 0.2241, 0.591], ["O", 0.3786, 0.2702, 0.9326], ["O", 0.4088, 0.0315, 0.0823], ["Sn", 0.2967, 0.9287, 0.9979], ["Hf", 0.0893, 0.1659, 0.1454], ["O", 0.2466, 0.2255, 0.2234], ["O", 0.9826, 0.6925, 0.7061], ["O", 0.6493, 0.6238, 0.0045], ["O", 0.6674, 0.1517, 0.5241], ["O", 0.4708, 0.7525, 0.0701], ["O", 0.2105, 0.5657, 0.3616], ["Sn", 0.321, 0.4045, 0.6981], ["Sn", 0.8807, 0.5886, 0.6043], ["O", 0.8656, 0.7556, 0.976], ["Sn", 0.1212, 0.4538, 0.4661], ["O", 0.5868, 0.3548, 0.4864], ["O", 0.4424, 0.0506, 0.5739], ["O", 0.4768, 0.1674, 0.381], ["O", 0.0383, 0.0857, 0.2934], ["Hf", 0.8268, 0.8679, 0.4955], ["O", 0.9881, 0.9437, 0.4819], ["O", 0.1746, 0.974, 0.6026], ["O", 0.1434, 0.2806, 0.4504], ["O", 0.5783, 0.9565, 0.2394], ["Sn", 0.3128, 0.9309, 0.504], ["O", 0.5601, 0.498, 0.2949], ["O", 0.3821, 0.3793, 0.3366], ["O", 0.1968, 0.8109, 0.4283], ["Hf", 0.3886, 0.5429, 0.4042], ["O", 0.4058, 0.4845, 0.0922], ["O", 0.7762, 0.9888, 0.3754], ["Hf", 0.8676, 0.7925, 0.7971], ["O", 0.8982, 0.2014, 0.432], ["O", 0.8269, 0.3112, 0.6682], ["Sn", 0.5778, 0.7563, 0.6321], ["O", 0.2841, 0.4898, 0.5476], ["O", 0.3474, 0.2672, 0.5718], ["O", 0.2805, 0.8565, 0.1755], ["O", 0.6652, 0.3972, 0.9122], ["O", 0.0681, 0.6762, 0.1741], ["O", 0.0083, 0.1572, 0.6358], ["Hf", 0.0693, 0.0959, 0.4743], ["O", 0.492, 0.3582, 0.7243], ["O", 0.6333, 0.1559, 0.9699], ["O", 0.8756, 0.5233, 0.0789], ["O", 0.8608, 0.9672, 0.8788], ["O", 0.7478, 0.3542, 0.315], ["Sn", 0.3398, 0.3261, 0.1038], ["Sn", 0.8324, 0.9319, 0.0464], ["Sn", 0.9916, 0.3189, 0.7343], ["Sn", 0.8971, 0.6874, 0.1487], ["O", 0.776, 0.4903, 0.5015], ["O", 0.2404, 0.0684, 0.412], ["Hf", 0.7948, 0.5054, 0.9124], ["Sn", 0.3064, 0.2285, 0.3955], ["O", 0.5182, 0.6306, 0.5027], ["Hf", 0.5898, 0.7831, 0.9285], ["O", 0.6828, 0.8125, 0.7772], ["Hf", 0.569, 0.0846, 0.1101], ["O", 0.9342, 0.4206, 0.861], ["O", 0.5006, 0.26, 0.1513], ["O", 0.0162, 0.4596, 0.6097], ["Hf", 0.5957, 0.0193, 0.4095], ["O", 0.2943, 0.0493, 0.8324], ["O", 0.8065, 0.6, 0.2779], ["Sn", 0.3197, 0.7001, 0.7811], ["O", 0.9541, 0.2773, 0.1836], ["O", 0.2454, 0.788, 0.9119], ["O", 0.0258, 0.1766, 0.8573], ["O", 0.8523, 0.9203, 0.6594], ["O", 0.3743, 0.6694, 0.2744], ["O", 0.6594, 0.9198, 0.0252], ["Sn", 0.4562, 0.8314, 0.2336], ["O", 0.9901, 0.468, 0.3585], ["O", 0.7348, 0.7043, 0.5439], ["O", 0.6732, 0.1531, 0.2575], ["Sn", 0.196, 0.7271, 0.2744], ["Sn", 0.9701, 0.0368, 0.7593], ["Hf", 0.0818, 0.8103, 0.5981], ["O", 0.9488, 0.7225, 0.4926], ["O", 0.545, 0.1416, 0.752], ["O", 0.2189, 0.7172, 0.6429], ["O", 0.2999, 0.5303, 0.8128], ["O", 0.6394, 0.8945, 0.53], ["O", 0.7928, 0.6079, 0.7673], ["Sn", 0.5695, 0.311, 0.3089]]}, "structure_after_r2scan": {"lattice_angstrom": [[11.246, 0.022, 0.017], [0.022, 11.516, -0.054], [0.017, -0.054, 11.28]], "sites_fractional": [["O", 0.0478, 0.8798, 0.7727], ["O", 0.1609, 0.0538, 0.0182], ["O", 0.8634, 0.843, 0.1999], ["O", 0.6005, 0.7132, 0.2664], ["O", 0.1773, 0.3098, 0.7554], ["O", 0.4146, 0.8507, 0.6504], ["Hf", 0.2071, 0.1896, 0.8883], ["Sn", 0.5539, 0.2729, 0.879], ["Sn", 0.6734, 0.605, 0.3955], ["Hf", 0.7708, 0.3057, 0.5075], ["Hf", 0.8818, 0.4256, 0.2308], ["Hf", 0.5261, 0.5959, 0.1333], ["Sn", 0.8522, 0.1249, 0.2785], ["O", 0.4629, 0.9028, 0.8897], ["O", 0.8952, 0.0724, 0.1125], ["O", 0.4975, 0.6864, 0.7818], ["Sn", 0.4449, 0.0007, 0.7474], ["O", 0.4463, 0.8958, 0.4004], ["O", 0.1714, 0.2914, 0.0319], ["Sn", 0.5161, 0.2246, 0.5929], ["O", 0.3785, 0.2709, 0.9319], ["O", 0.4046, 0.0431, 0.0765], ["Sn", 0.2976, 0.9305, 0.999], ["Hf", 0.0858, 0.1649, 0.1422], ["O", 0.2442, 0.2262, 0.2238], ["O", 0.9865, 0.6927, 0.7041], ["O", 0.6482, 0.6225, 0.0041], ["O", 0.6683, 0.1551, 0.5245], ["O", 0.4707, 0.7514, 0.0701], ["O", 0.2082, 0.5722, 0.3682], ["Sn", 0.3205, 0.4026, 0.7004], ["Sn", 0.8824, 0.5907, 0.6025], ["O", 0.8636, 0.7541, 0.9769], ["Sn", 0.1201, 0.453, 0.4651], ["O", 0.5843, 0.3555, 0.488], ["O", 0.4469, 0.0524, 0.5732], ["O", 0.476, 0.17, 0.3806], ["O", 0.0393, 0.0899, 0.2935], ["Hf", 0.8284, 0.8673, 0.4895], ["O", 0.9892, 0.9434, 0.4754], ["O", 0.1724, 0.9756, 0.6038], ["O", 0.1413, 0.2815, 0.4538], ["O", 0.5735, 0.9595, 0.2389], ["Sn", 0.3137, 0.9347, 0.5055], ["O", 0.5582, 0.4997, 0.295], ["O", 0.3797, 0.3801, 0.3387], ["O", 0.1981, 0.8156, 0.4275], ["Hf", 0.3871, 0.5432, 0.4066], ["O", 0.4022, 0.4826, 0.093], ["O", 0.7759, 0.9919, 0.3744], ["Hf", 0.8699, 0.791, 0.7974], ["O", 0.897, 0.2041, 0.4316], ["O", 0.8233, 0.3116, 0.6694], ["Sn", 0.5772, 0.7592, 0.6299], ["O", 0.2847, 0.4866, 0.5492], ["O", 0.3456, 0.2654, 0.5755], ["O", 0.2842, 0.8585, 0.177], ["O", 0.6663, 0.3954, 0.918], ["O", 0.0715, 0.6803, 0.1704], ["O", 0.0021, 0.1527, 0.6378], ["Hf", 0.0675, 0.0954, 0.4745], ["O", 0.4935, 0.3573, 0.7278], ["O", 0.6383, 0.156, 0.9715], ["O", 0.8786, 0.5232, 0.0754], ["O", 0.8609, 0.9635, 0.8803], ["O", 0.745, 0.3562, 0.3125], ["Sn", 0.3373, 0.3255, 0.1042], ["Sn", 0.8326, 0.9265, 0.0495], ["Sn", 0.9892, 0.3149, 0.7346], ["Sn", 0.8983, 0.6848, 0.1484], ["O", 0.7761, 0.4919, 0.5009], ["O", 0.2416, 0.0703, 0.4145], ["Hf", 0.794, 0.5052, 0.9109], ["Sn", 0.3045, 0.2293, 0.3962], ["O", 0.5166, 0.6326, 0.5033], ["Hf", 0.5904, 0.782, 0.9298], ["O", 0.6833, 0.8111, 0.7757], ["Hf", 0.5677, 0.0859, 0.11], ["O", 0.9341, 0.4181, 0.8611], ["O", 0.4999, 0.2621, 0.1504], ["O", 0.0128, 0.4575, 0.6082], ["Hf", 0.595, 0.0222, 0.4119], ["O", 0.2961, 0.0501, 0.8281], ["O", 0.808, 0.5974, 0.2768], ["Sn", 0.3166, 0.6984, 0.7833], ["O", 0.9457, 0.2726, 0.1788], ["O", 0.2481, 0.7872, 0.9176], ["O", 0.0248, 0.1741, 0.8591], ["O", 0.86, 0.9134, 0.6566], ["O", 0.3747, 0.6677, 0.2737], ["O", 0.6586, 0.9187, 0.0269], ["Sn", 0.4595, 0.8287, 0.2369], ["O", 0.9948, 0.461, 0.3483], ["O", 0.7353, 0.7059, 0.5408], ["O", 0.6719, 0.1541, 0.258], ["Sn", 0.1978, 0.7288, 0.2747], ["Sn", 0.9725, 0.0329, 0.7624], ["Hf", 0.083, 0.812, 0.5967], ["O", 0.952, 0.7215, 0.4889], ["O", 0.5481, 0.1422, 0.7535], ["O", 0.2234, 0.7208, 0.6403], ["O", 0.2962, 0.531, 0.8115], ["O", 0.6423, 0.8967, 0.5307], ["O", 0.7946, 0.6077, 0.7664], ["Sn", 0.5669, 0.3131, 0.3092]]}, "run_times": ["r²SCAN and HSE06 on the channel's crystal in our DFT code (8 atoms): 8 s on 16 vCPUs (Intel Xeon).", "melt, quench and vibrations of the glass with PET-MAD, 6 runs (105 atoms): 1,326 to 1,436 s each on 4 vCPUs (Intel Xeon).", "r²SCAN relaxation of the glass in our DFT code, 6 runs (105 atoms): 171 to 917 s each on 16 vCPUs (AMD EPYC, Intel Xeon).", "levels of the glass in our DFT code, once with HSE06 and twice with dielectric-dependent PBE0, 6 runs (105 atoms): 366 to 795 s each on 16 vCPUs (AMD EPYC, Intel Xeon).", "melt and quench of the insulator on the channel with PET-MAD, 10 runs (279 atoms): 666 to 2,263 s each on 16 vCPUs (AMD EPYC, Intel Xeon).", "r²SCAN relaxation of the stack in our DFT code, 10 runs (375 atoms): 201 to 665 s each on 16 vCPUs (AMD EPYC, Intel Xeon)."]}